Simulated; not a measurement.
{"formula": "CoF2·2H2O", "space_group": "P-1", "property": "band gap", "method": {"name": "HSE06, without phonons or spin–orbit coupling", "program": "dft", "known_error": "In our tests on 44 magnetic insulators of 3d metals, HSE06 missed the measured gap, mostly an edge of absorption, by 0.7 eV on average, and was usually too wide."}, "notes": ["Whether the gap is direct is judged in the zone of the magnetic cell, which is twice as large as the crystal's primitive cell and folds its bands.", "Excitations within a partly filled d shell can absorb light far below this gap.", "The remaining notes are on the crystal's structure and ground state.", "r²SCAN+U+rVV10 can choose the wrong magnetic order, or give one to a crystal that really has none.", "With a U, an order of the d orbitals can distort a crystal far more than it really does."], "values": {"band_gap_eV": 5.09, "gap_type": "indirect", "least_direct_gap_eV": 5.13, "sizes_of_the_largest_moments_within_atomic_spheres_μB": {"Co": 2.65}}, "structure": {"cell": {"a": 3.112, "b": 4.903, "c": 4.961, "alpha": 101.7, "beta": 96.34, "gamma": 96.57}, "sites": [["Co", "1a", 0, 0, 0], ["O", "2i", 0.0171, 0.7304, 0.2608], ["H", "2i", 0.1909, 0.4399, 0.76], ["H", "2i", 0.1929, 0.7653, 0.4438], ["F", "2i", 0.4219, 0.7818, 0.7711]], "relaxed_in": "r²SCAN+U+rVV10 (U = 2.3 eV on Co)", "starting_structure": "a calculated one, made by putting other elements into a structure from the Materials Project or the Crystallography Open Database and relaxing it with the learned potential PET-OMat"}, "ground_state": {"method": "r²SCAN+U+rVV10", "program": "dft", "energy_above_hull_meV_per_atom": 8, "band_gap_eV": 3.96, "magnetic_order": "antiferromagnetic"}, "notes_on_the_results": {"notes": ["The remaining notes are on the crystal's structure and ground state.", "The crystal's relaxation began in space group C2/m with 9 atoms in the primitive cell, and didn't keep that symmetry."]}, "run_times": {"this_property": ["HSE06 single point with band energies (18 atoms, 36 k-points, bands at 6 k-points, spin-polarised): 30 s on 16 vCPUs (Intel Xeon)."]}}